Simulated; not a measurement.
{"material": "amorphous Si₅₁Ca₃₁P₁₈ oxide", "nominal_atomic_percent": {"Ca": 11.15, "O": 64.03, "P": 6.47, "Si": 18.35}, "how_its_cells_were_made": "The learned potential PET-MAD-S 1.6 cooled 6 melts of about 99 atoms (starting temperature 3600 to 4200 K) at 78 to 93 K/ps, with its pressure corrected to DFT's, to 45% of their starting temperature, and then to 300 K in a few ps. VASP, in r²SCAN+rVV10 without spin, then relaxed each glass's atoms and volume at 0 K. Springs kept the hot anions from pairing. So fast a quench leaves more disorder than a real glass has, and the composition may really crystallise or unmix.", "cell": "Number 4 of 6. One cell's values scatter about the glass's.", "atoms_in_the_cell": {"Ca": 11, "O": 67, "P": 8, "Si": 18}, "structure": {"method": "A learned potential's quench, last relaxed in r²SCAN+rVV10 by our DFT code.", "cubic_cell_side_angstrom": 11.368, "positions_angstrom": {"Ca": [[1.26, 5.08, 5.55], [1.96, 11.21, 3.77], [4.36, 5.39, 3.46], [5.28, 1.43, 2.28], [5.91, 8.41, 4.57], [8.09, 9.04, 1.75], [10.46, 1.03, 1.76], [9.43, 4.68, 1.63], [4.09, 10.96, 6.39], [6.01, 4.31, 10.44], [3.53, 2.0, 9.65]], "O": [[10.43, 9.73, 1.47], [8.01, 4.17, 4.62], [3.71, 8.38, 3.34], [0.7, 7.23, 4.79], [3.67, 4.1, 10.61], [6.68, 2.54, 0.67], [5.11, 9.81, 10.45], [10.23, 8.6, 3.66], [0.88, 3.9, 7.36], [8.21, 0.12, 5.52], [3.77, 1.4, 0.47], [9.59, 7.37, 5.78], [8.31, 8.03, 7.95], [1.37, 2.62, 9.49], [8.19, 2.35, 10.09], [2.91, 3.72, 4.77], [5.84, 4.37, 6.26], [4.78, 5.35, 1.06], [2.61, 4.26, 1.69], [11.27, 0.08, 7.73], [2.37, 6.05, 0.27], [8.94, 0.86, 7.87], [1.39, 0.59, 1.6], [2.38, 8.95, 5.28], [1.19, 9.03, 2.91], [1.82, 0.06, 6.02], [7.49, 5.83, 10.21], [1.68, 9.66, 7.97], [5.13, 3.2, 3.82], [3.18, 6.67, 5.06], [8.32, 0.54, 0.53], [8.18, 8.46, 10.56], [11.16, 9.45, 6.08], [6.32, 0.76, 10.37], [4.66, 0.17, 8.47], [2.34, 7.21, 7.4], [8.35, 6.8, 1.23], [3.11, 8.29, 9.62], [5.26, 3.14, 8.58], [3.72, 8.45, 0.75], [6.96, 2.08, 6.82], [9.99, 6.48, 10.63], [11.08, 10.96, 3.53], [3.58, 1.31, 4.07], [0.53, 7.66, 9.3], [7.02, 10.17, 8.77], [10.37, 3.29, 8.96], [10.34, 0.86, 9.91], [9.41, 2.44, 5.79], [9.6, 10.06, 8.98], [6.32, 6.2, 4.47], [4.44, 2.23, 6.16], [7.87, 5.75, 6.73], [2.16, 6.5, 2.88], [2.6, 10.56, 10.97], [0.62, 5.04, 9.58], [9.62, 2.86, 3.26], [3.68, 10.72, 2.05], [0.02, 5.41, 1.72], [10.18, 6.15, 8.01], [7.19, 0.61, 3.25], [5.88, 9.15, 2.24], [4.62, 8.58, 6.54], [10.5, 4.53, 4.94], [7.82, 9.62, 4.0], [10.2, 2.87, 0.34], [5.86, 10.76, 5.02]], "P": [[3.97, 2.65, 4.67], [11.09, 9.61, 2.82], [7.41, 1.5, 11.2], [3.45, 4.91, 0.48], [0.57, 3.67, 8.79], [9.46, 3.52, 4.62], [10.05, 0.1, 8.61], [7.23, 10.97, 4.36]], "Si": [[5.73, 10.9, 9.44], [9.84, 2.45, 10.24], [8.99, 6.8, 7.16], [1.88, 8.18, 8.61], [3.6, 9.29, 10.76], [0.88, 10.44, 6.79], [7.0, 5.18, 5.48], [2.16, 7.81, 3.94], [11.0, 6.33, 9.41], [1.54, 5.62, 1.68], [5.63, 2.99, 7.06], [4.31, 9.17, 2.07], [8.34, 1.42, 6.44], [2.76, 0.23, 0.89], [8.41, 6.83, 11.0], [8.2, 9.14, 9.1], [3.26, 7.86, 6.19], [10.8, 8.17, 5.14]]}}, "density": {"method": "The volume that VASP's r²SCAN+rVV10 gave after the learned potential's quench.", "known_error": "It was 4% from the measured density (root mean square) in 45 oxide glasses and dense films.", "g_per_cm3": 2.56}, "thermal_conductivity": {"method": "Calculated by the harmonic theory of Allen and Feldman, in r²SCAN+rVV10 without spin, by our plane-wave PAW DFT code. That relaxed the cell's atoms again at its volume, to 0.003 eV/Å, and found its force constants by perturbation theory, at 500 eV and Γ. They were interpolated to 4×4×4 wavevectors, with the long-ranged forces of the Born charges. A mode's diffusivity sums its couplings to the others by the heat flux, and we gave that sum's delta function a Gaussian's standard deviation of 1.3 meV, which is four spacings of the lower half of the modes. The modes have Bose–Einstein statistics, and the structure is frozen at every temperature. Anharmonicity, the long free paths of sound waves, any electrons' heat and a film's interfaces are left out.", "known_error": "It usually reads low, and it failed its check on films. For about 55 bulk oxide glasses at room temperature, it gave a median 0.8 of the measured value, and 0.65 to 1.1 for eight in ten. About a quarter of those were measured as diffusivities, which we multiplied by our own heat capacities. For 19 oxide and nitride films the median was 0.8 too, but that range was 0.5 to 1.6, and it predicted the changes between one laboratory's films no better than assuming none. In–Zn and In–Ga–Zn oxides read 0.45 to 0.75, and no oxide of Hf or Zr could be checked. Other temperatures are nearly unchecked, and the cold values can be much lower still, as Si₃N₄'s was at 100 K.", "at_300_k_w_per_m_k": 0.725, "along_x_y_and_z_at_300_k_w_per_m_k": [0.744, 0.718, 0.712], "by_temperature_w_per_m_k": {"100 K": 0.417, "150 K": 0.548, "200 K": 0.63, "250 K": 0.685, "300 K": 0.725, "400 K": 0.778, "500 K": 0.812, "600 K": 0.834}}, "dielectric_response": {"method": "Perturbation theory in r²SCAN+rVV10 by our DFT code, on a shifted 2×2×2 mesh, with the ions' part from the harmonic modes at Γ. One soft mode can dominate that part in a cell.", "known_error": "These weren't themselves checked against measurements. In 356 oxide cells both constants were a median 2% above those of a method in VASP, whose static constant erred by about 25% against measured oxides. That one was 1.6 to 1.8 times too high for five of nine films with much La or Zr, and only 0.4 to 0.6 of the four highest measured constants, those of Nb₂O₅, SrTa₂O₆, LaLuO₃ and a bismuth borate.", "electronic_dielectric_constant": 2.41, "static_dielectric_constant": 6.16, "mean_born_charges_e": {"Ca": 2.37, "O": -1.64, "P": 3.33, "Si": 3.19}}, "run_times": ["r²SCAN+rVV10 relaxation, perturbation theory with a field and Allen–Feldman sums in our DFT code (104 atoms): 566 s on 16 vCPUs (AMD EPYC)."]}